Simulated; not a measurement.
{"step": "MoOCl4* + H* → MoOCl3* + HCl*", "face": "Mo(321)", "about": "Part of a network of reactions for the thermal atomic layer deposition of Mo on itself. The slab was cut from the crystal at rev-vdW-DF2's lattice (a = 3.149 Å), and is 8.2 Å thick, with its lowest 45% of atoms held. It has narrow (110) terraces, between close-packed steps. In rev-vdW-DF2's tests of this slab with Cl, CO and an adatom, a finer k-mesh than the energies' moved an energy of adsorption by up to 0.02 eV (0.9%), a wider cell (where the site was the same) by 0.010 eV (0.5%), and more held layers by 0.007 eV (0.4%), where the percentages are of those energies' mean size.", "method": "Plane-wave PAW DFT in our DFT code. rev-vdW-DF2 made the structures and vibrations, from starts that learned potentials proposed, and r²SCAN+rVV10, optB88-vdW and RPBE are single points on those structures. optB88-vdW is close kin to rev-vdW-DF2, so their agreement shows little, and RPBE has no dispersion, so it binds large fragments too weakly. A star marks what is adsorbed. Each fragment is alone in its cell on a clean face, where a film that grows is crowded and rough. Energies are electronic, with no zero-point energy unless they say so. The slab is Mo66, with its lowest 30 atoms held, in a cell of 1.11 nm² by 25 Å, with a dipole correction. Its k-mesh is 2×2 shifted for structures and 3×3 for energies, which are extrapolated from a Gaussian smearing of 0.2 eV. Each energy had a search for lower electronic states. rev-vdW-DF2's also tested for a magnet, and the other methods have spin only where it found one. Reactants and products are each at their lowest found, and apart, from runs that aren't among those timed here. For a metal complex that any cycle doses, a whole silane, H2, O2, O3 and N2O, that is only among the forms in which it lands from the gas.", "search": "The learned potential PET-MAD began 36 scans and 80 guesses with the bonds half made, and refined the lowest.", "known_errors": ["Against 9 binding energies of H, O and small molecules on Ru, Rh and Ir, derived from measurements, the mean absolute error was 0.33 eV (29% of the mean size) in rev-vdW-DF2, 0.49 (43%) in r²SCAN+rVV10, 0.33 (29%) in optB88-vdW and 0.29 (25%) in RPBE. In rev-vdW-DF2, all of them were too strong. RPBE's error is mostly that of NH₃ and two alkanes, which it binds too weakly or not at all. In rev-vdW-DF2, 7 differences between them of over 0.2 eV (0.61 on average) were 25% off, and 100% had the right sign. So rev-vdW-DF2 missed our pass mark (0.2 eV and 25%, with differences under 50% off and 85% right in sign). Trends between faces are barely tested. No measured case had a halogen, a precursor or a large ligand, or was on Mo or a compound.", "In all 26 whole reactions that were checked against tabulated enthalpies (of metal halides, carbonyls and RuO₄), all four methods put the way from the gaseous precursor to the film too far uphill, by a mean 1.6 to 1.9 eV a molecule (47% to 57% of the mean size). Their spread doesn't show this error, and how it's shared among the steps is unknown.", "A random 162 steps were searched again on PET-MAD alone, about three times as hard and from another seed. In rev-vdW-DF2 its top was over 0.1 eV lower (about 14% of a typical barrier) in 24, and that much higher in 11. Only 10 of the lower ones were converged saddles that lead to the products, and those were at most 0.5 eV lower.", "As a test of the program alone, VASP made r²SCAN+rVV10 single points on the same structures for 1099 steps of smaller fragments without spin. Its barriers differed from our DFT code's by a mean 0.004 eV (0.6% of their mean size), and by at most 0.03."], "outcome": "Its barrier is unknown, which doesn't show that the step is slow. The search with the potential found no path from these reactants to these products.", "reaction_energy_eV": {"rev-vdW-DF2": 1.14, "r²SCAN+rVV10": 1.22, "optB88-vdW": 1.17, "RPBE": 1.04, "range": "0.18 eV, 16% of their mean size (0.08 eV without RPBE)", "signs": "agree"}, "run_times": ["a search for a fragment's poses with the learned potential PET-MAD (72 atoms): 441 s on 16 vCPUs (AMD EPYC).", "a search for a step's saddles with the learned potential PET-MAD (73 atoms): 1,405 s on 16 vCPUs (AMD EPYC)."]}